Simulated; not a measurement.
{"formula": "KLi2PSe4", "space_group": "I-42m", "property": "effective masses", "method": {"name": "r²SCAN+rVV10 without spin–orbit coupling or phonons, as the bare bands' conductivity masses, averaged over each edge's carriers at 300 K", "program": "The DFT code and BoltzTraP2 26.3.1", "known_error": "In our tests against HSE06 with spin–orbit coupling, r²SCAN's mean masses were 8% off for the electrons of 12 semiconductors and 13% off for the holes of nine, which were mostly too light."}, "notes": ["A carrier's mass is the harmonic mean over directions.", "The distance to the next band is the least at one k-point, among the states within 0.1 eV of the edge.", "Coordinates of k are in the reciprocal axes of the conventional cell.", "The remaining notes are on the crystal's structure and ground state.", "The gap in r²SCAN+rVV10 is typically 20 to 30% too narrow, by our tests."], "structure": {"cell": {"a": 6.828, "c": 8.338}, "sites": [["K", "2a", 0, 0, 0], ["Li", "4d", 0, 0.5, 0.25], ["P", "2b", 0, 0, 0.5], ["Se", "8i", 0.1886, 0.1886, 0.3496]], "relaxed_in": "r²SCAN+rVV10", "starting_structure": "a calculated one from the Alexandria database"}, "values": {"electron_mass_mₑ": 0.55, "electron_masses_by_direction_mₑ": {"in the ab plane": 0.59, "along c": 0.48}, "electron_density_of_states_mass_mₑ": 0.54, "effective_density_of_conduction_states_at_300_K_per_cm3": 9.9e+18, "conduction_bottom_at": "zone-boundary point k = (0, 0, 1)", "distance_to_the_next_conduction_band_eV": 1.96, "hole_mass_mₑ": 1.6, "hole_masses_by_direction_mₑ": {"in the ab plane": 1.7, "along c": 1.4}, "hole_density_of_states_mass_mₑ": 1.6, "effective_density_of_valence_states_at_300_K_per_cm3": 4.9e+19, "valence_top_at": "zone-boundary point k = (0, 0, 1)", "distance_to_the_next_valence_band_eV": 0.05}, "ground_state": {"method": "r²SCAN+rVV10", "program": "dft", "energy_above_hull_meV_per_atom": 0, "magnetic_order": "none"}, "run_times": {"this_property": ["r²SCAN+rVV10 single point with band energies (8 atoms, 75 k-points, bands at 40 k-points): 12 s on 4 vCPUs (Intel Xeon).", "r²SCAN+rVV10 single point with band energies, 4 runs (8 atoms, 75 k-points): from 7 s (bands at 129 k-points) to 15 s (bands at 320 k-points) on 16 vCPUs (AMD EPYC), summing to 45 s.", "BoltzTraP2, band interpolation and Boltzmann transport (8 atoms, 4 bands, 284 irreducible k-points): 3 s on 4 vCPUs (Intel Xeon).", "Together these used 13 vCPU-minutes."]}}